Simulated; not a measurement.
{"formula": "Ba4CaCu2Fe4F28", "space_group": "C2", "property": "refractive index and optical absorption", "method": {"name": "r²SCAN+U by independent particles, moved to HSE06's gap, without excitons, local fields, phonons or spin–orbit coupling", "program": "dft", "known_error": "We have no test on magnets, and in our tests on 54 other crystals with direct gaps over 1.2 eV, it missed the refractive index measured below the gap by 3% on average."}, "notes": ["The onsets share the error of HSE06's gap. In our tests on 44 magnetic insulators of 3d metals, HSE06 missed the measured gap, mostly an edge of absorption, by 0.7 eV on average, and was usually too wide.", "The remaining notes are on the crystal's structure and ground state.", "In our tests on five chlorides and bromides, the gap in r²SCAN with a U was up to 1.5 eV too narrow. We have tested no fluoride, whose gap may be several eV too narrow.", "r²SCAN+U can choose the wrong magnetic order, or give one to a crystal that really has none."], "caution": "Some of these results are doubtful; see the notes after them.", "values": {"refractive_index_at_long_wavelengths": 1.69, "electronic_permittivity": 2.85, "refractive_index_at_589_nm": 1.32, "refractive_index_at_589_nm_by_polarisation": {"at 36° from a": 0.99, "along b": 1.5, "at 37° from c": 1.63}, "birefringence_at_long_wavelengths": 0.062, "birefringence_at_589_nm": 0.643, "abbe_number": null, "onset_of_direct_absorption_at_1_per_μm_eV": 2.02, "onset_above_band_gap_eV": 0.01, "onset_of_direct_absorption_at_10_per_μm_eV": 2.03, "direct_absorption_at_589_nm_per_μm": 12, "efficiency_of_an_ideal_solar_cell_0.5_μm_thick_by_direct_absorption_percent": 18.6}, "structure": {"cell": {"a": 13.804, "b": 5.347, "c": 14.753, "beta": 91.68}, "sites": [["Ba", "4c", 0.1942, 0, 0.3797], ["Ba", "4c", 0.1924, 0.0808, 0.8615], ["Ca", "2a", 0, 0.6115, 0], ["Cu", "4c", -0.0058, 0.5308, 0.7496], ["Fe", "4c", 0.1118, 0.0219, 0.6214], ["Fe", "4c", 0.1183, 0.0485, 0.1222], ["F", "4c", 0.017, 0.0639, 0.4084], ["F", "4c", 0.013, 0.9711, 0.9099], ["F", "4c", 0.0503, 0.4798, 0.8631], ["F", "4c", 0.0643, 0.5729, 0.3573], ["F", "4c", 0.0711, 0.8178, 0.7325], ["F", "4c", 0.0853, 0.2421, 0.2286], ["F", "4c", 0.1249, 0.3293, 0.0419], ["F", "4c", 0.1484, 0.7495, 0.5511], ["F", "4c", 0.1029, 0.316, 0.7078], ["F", "4c", 0.1175, 0.7443, 0.1977], ["F", "4c", 0.1586, 0.8261, 0.0251], ["F", "4c", 0.1714, 0.2332, 0.5361], ["F", "4c", 0.237, 0.9964, 0.6887], ["F", "4c", 0.2505, 0.0834, 0.1613]], "relaxed_in": "r²SCAN+U (U = 2.5 eV on Fe)", "starting_structure": "a calculated one from the Materials Project"}, "ground_state": {"method": "r²SCAN+U", "program": "dft", "energy_above_hull_meV_per_atom": 46, "magnetic_order": "antiferromagnetic"}, "notes_on_the_results": {"notes": ["Every transition is moved up by 1.20 eV, which makes the least direct gap 2.02 eV, as in HSE06. That is also its band gap, to within 0.02 eV.", "The transition across r²SCAN+U's least direct gap is weak: its Kane energy 2|p|²/m is 0.02 eV, as a mean over polarisations. Several states lie at each end, and the Kane energy is summed over those at one end. No transition at that point up to 3.0 eV higher has a mean Kane energy of 1 eV. But absorption is strong just above that gap, so the transition across the least direct gap doesn't describe the edge.", "Up to 9 eV, the mean ε₂, smoothed by 0.1 eV, has 7 peaks, of which the lowest in energy and the most prominent are 1.1 at 2.5 eV, 1.1 at 4.8 eV, 1.4 at 5.8 eV and 1.2 at 6.7 eV.", "Light of 589 nm lies above the direct gap, so the index there is the real part of a complex one, which we haven't tested and which can change fast with the wavelength. The mean index doesn't rise from 656 nm to 486, where it is 1.91 and 1.18, so it has no Abbe number.", "Sunlight (AM1.5G) offers 14.3 mA/cm² above the band gap of 2.01 eV, of which a film 500 nm thick on a mirror, with no reflection at its front, absorbs 11.8. With only the radiative loss of a perfect absorber with that gap, a film's efficiency would be 18.6%. That is as uncertain as the absorption near the edge.", "The shift exceeds the gap that it corrects, so the strength of the absorption near the edge is uncertain. Where that absorption is strong, the index is uncertain too, even at long wavelengths. In a magnet one shift for all transitions is crude, and those within an ion's own shell, which colour many such crystals, are missing.", "The remaining notes are on the crystal's structure and ground state.", "The crystal's relaxation moved far from the starting structure."]}, "run_times": {"this_property": ["HSE06 single point with band energies (78 atoms, 6 k-points, bands at 1 k-point, spin-polarised): 2.2 min on 32 vCPUs (AMD EPYC).", "r²SCAN+U single point with independent-particle optics (78 atoms, 48 k-points, 669 bands, k·p interpolation between the k-points, spin-polarised): 10 min on 32 vCPUs (AMD EPYC).", "r²SCAN+U single point with independent-particle optics (78 atoms, 48 k-points, 1 k-point for the optics, 189 empty bands, spin-polarised): 32 min on 16 vCPUs (AMD EPYC).", "Together these used 15 vCPU-hours."]}}